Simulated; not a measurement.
{"formula": "Mn2Pt3Cu3", "space_group": "Pmmm", "property": "electric field gradients and quadrupole couplings", "method": {"name": "r²SCAN", "program": "dft", "known_error": "These runs use the DFT code's usual PAW data, as the ground state did."}, "notes": ["The gradients are for atoms at rest. Vzz is the tensor's principal value of largest size. A coupling is the size of eQVzz/h, for the isotope's tabulated quadrupole moment Q (Stone, IAEA, INDC(NDS)-0833, 2021). A site's number counts its element's sites in the structure's order.", "Spin–orbit coupling is left out, which can move the gradients at and beside Pt. In our tests it moved some heavy elements' by next to nothing, and Bi's in Bi₂Se₃ by over half.", "At Mn, Cu1 and Cu2, a coarser mesh of k-points may change the gradient by up to a quarter, or by 0.04 × 10²¹ V/m² where it is small.", "The gradients are those of the magnetic state, whose order, uneven filling of the orbitals or slight distortion can give a site a gradient or an asymmetry that the structure's symmetry forbids. Where it makes a site's atoms differ, the largest is given. An NQR line leaves out the hyperfine field of that order, which would split it.", "The remaining notes are on the crystal's structure and ground state.", "r²SCAN can give a metal moments that are too large, or that the real one lacks, and can choose the wrong order."], "caution": "Some of these results are doubtful; see the notes after them.", "values": {"sites": {"Mn": {"Vzz_1e21_V_per_m2": 2.32, "asymmetry": 0.52, "isotope": "55Mn", "quadrupole_coupling_size_MHz": 18.5, "highest_NQR_line_MHz": 5.3}, "Pt1": {"Vzz_1e21_V_per_m2": 15.1, "asymmetry": 0.22, "Vzz_axis": "along c"}, "Pt2": {"Vzz_1e21_V_per_m2": -2.09, "asymmetry": 0.37, "Vzz_axis": "along b"}, "Pt3": {"Vzz_1e21_V_per_m2": 14.4, "asymmetry": 0.08, "Vzz_axis": "along c"}, "Cu1": {"Vzz_1e21_V_per_m2": 3.33, "asymmetry": 0.47, "isotope": "63Cu", "quadrupole_coupling_size_MHz": 17.7, "highest_NQR_line_MHz": 9.17}, "Cu2": {"Vzz_1e21_V_per_m2": 1.93, "asymmetry": 0.89, "isotope": "63Cu", "quadrupole_coupling_size_MHz": 10.3, "highest_NQR_line_MHz": 5.77}}}, "structure": {"cell": {"a": 3.888, "b": 3.88, "c": 7.282}, "sites": [["Mn", "2q", 0, 0, 0.2518], ["Pt", "1b", 0.5, 0, 0], ["Pt", "1d", 0.5, 0, 0.5], ["Pt", "1e", 0, 0.5, 0], ["Cu", "1g", 0, 0.5, 0.5], ["Cu", "2t", 0.5, 0.5, 0.2546]], "relaxed_in": "r²SCAN", "starting_structure": "a calculated one from the Alexandria database"}, "ground_state": {"method": "r²SCAN", "program": "dft", "energy_above_hull_meV_per_atom": 53, "magnetic_order": "antiferromagnetic", "kind_of_order_is_decided_in_this_method": false}, "notes_on_the_results": {"notes": ["By Löwdin's projections in the DFT code, Pt1's d orbitals hold 9.15 electrons, and dxy + dx²−y² − (dxz + dyz)/2 − dz² is −0.07, with z along the axis of Vzz; Pt2's d orbitals hold 9.22 electrons, and dxy + dx²−y² − (dxz + dyz)/2 − dz² is −0.01, with z along the axis of Vzz; Pt3's d orbitals hold 9.13 electrons, and dxy + dx²−y² − (dxz + dyz)/2 − dz² is −0.06, with z along the axis of Vzz. These counts move charge from anions to cations, so they compare only between sites with like neighbours, and to about 0.03 electron. A positive imbalance makes Vzz more positive, but uneven p orbitals, which aren't counted, often outweigh it.", "The gradient at Pt1, Pt2 and Pt3 is what is left of large parts that cancel.", "We haven't compared a gradient at Pt1, Pt2 and Pt3 with measurement, so the known error doesn't cover it.", "Where the asymmetry is near 1, Vzz's sign and axis say little.", "The remaining notes are on the crystal's structure and ground state.", "The magnetic order is undecided, since the lowest states are too close to rank with confidence."]}, "run_times": {"this_property": ["r²SCAN single point with electric field gradients (16 atoms, 864 k-points, spin-polarised): 3.0 min on 16 vCPUs (Intel Xeon).", "r²SCAN single point with electric field gradients on a coarser k-mesh as a check (16 atoms, 400 k-points, spin-polarised): 47 s on 16 vCPUs (Intel Xeon).", "r²SCAN single point (16 atoms, 400 k-points, spin-polarised): 48 s on 16 vCPUs (AMD EPYC).", "Together these used 73 vCPU-minutes."]}}